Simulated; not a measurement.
{"formula": "SrCdAsI", "space_group": "R-3m", "property": "spin–orbit splittings at the band edges", "method": {"name": "r²SCAN with spin–orbit coupling", "program": "dft", "known_error": "In our tests on 11 semiconductors with no atom heavier than tellurium, r²SCAN's split-off energies were typically 5% under the measured ones (in Carrier and Wei, arXiv:cond-mat/0403409), while its gaps are usually too narrow, and its spin splittings have had only one test against measurement (Sakano et al., arXiv:1205.3005)."}, "notes": ["The bands, and so the gap, were made self-consistent with spin–orbit coupling, with no atom moved.", "The crystal has an inversion, which with time reversal keeps every level twofold, so no band's spins are split.", "Coordinates of k are in the reciprocal axes of the conventional cell.", "The remaining notes are on the crystal's structure and ground state.", "With spin–orbit coupling a gap in r²SCAN+rVV10 is usually too narrow, so it needn't be nearer the real one than the gap without."], "caution": "The crystal's structure or ground state is in some doubt; see the notes after the results.", "structure": {"cell": {"a": 4.51, "c": 43.893}, "sites": [["Sr", "6c", 0, 0, 0.0838], ["Cd", "6c", 0, 0, 0.3111], ["As", "6c", 0, 0, 0.3751], ["I", "6c", 0, 0, 0.2056]], "relaxed_in": "r²SCAN+rVV10", "starting_structure": "a calculated one from the Alexandria database"}, "values": {"r²SCAN_gap_without_the_coupling_eV": 1.09, "r²SCAN_gap_with_the_coupling_eV": 0.99, "valence_top_at": "Γ", "conduction_bottom_at": "zone-boundary point k = (0, 0, 1.5)", "valence_spin_splitting_meV": 0, "valence_spin_splitting_coefficient_α_eV_Å": 0, "conduction_spin_splitting_meV": 0, "conduction_spin_splitting_coefficient_α_eV_Å": 0}, "ground_state": {"method": "r²SCAN+rVV10", "program": "dft", "energy_above_hull_meV_per_atom": 18, "magnetic_order": "none"}, "notes_on_the_results": {"notes": ["Without the coupling, the valence edge at Γ has three levels within 189 meV. With it, the second pair of levels there lies 84 meV lower than the first, and the third 396 meV lower. The closest fit to one threefold level has a split-off energy of 310 meV. That doesn't count as a value, since without the coupling another level lies 488 meV lower, and the coupling here may be strong enough to mingle the two.", "Without the coupling, the conduction edge isn't a threefold level that lies clear of the other bands, so it gets no split-off energy.", "The remaining notes are on the crystal's structure and ground state.", "At its size, the gap in r²SCAN+rVV10 is typically 20 to 40% too narrow, by our tests, and can be under half the real one."]}, "run_times": {"this_property": ["r²SCAN single point, 2 runs (8 atoms): 11 s (49 k-points) and 14 s (169 k-points) on 4 vCPUs (Intel Xeon).", "r²SCAN single point with band energies, 2 runs (8 atoms, 49 k-points): 8 s (bands at 7 k-points) and 19 s (bands at 41 k-points) on 4 vCPUs (Intel Xeon).", "r²SCAN+SOC single point with band energies (8 atoms, 49 k-points, with a search for the band edges over many further k-points): 14 s on 16 vCPUs (Intel Xeon).", "Together these used 7.2 vCPU-minutes."]}}